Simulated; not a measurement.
{"formula": "Cs2Pd3S4", "space_group": "Fmmm", "property": "large polarons", "method": {"name": "r²SCAN+rVV10, by Fröhlich's model and Feynman's solution of it, from the band masses, the Born charges and the vibrations at Γ, with the response to a field in r²SCAN", "program": "dft", "known_error": "In our tests on six simple semiconductors and halides, the electrons' coupling lay within 20% of the value that follows from measurements in five (listed by Devreese, arXiv:cond-mat/0004497) and was half of it in CuCl (whose measured phonon we took from memory), and holes, edges of d or f bands and compounds of Pb, Bi or Po weren't tested."}, "notes": ["Masses are in electron masses, at the polar phonons' energy from each band edge, and α is the Fröhlich coupling. The model leaves out short-range forces, which can trap a carrier whatever its α.", "Here k is in the reciprocal vectors of the cell that is given.", "The remaining notes are on the crystal's structure and ground state.", "The gap in r²SCAN+rVV10 is typically 20 to 30% too narrow, by our tests."], "caution": "Some of these results are doubtful; see the notes after them.", "values": {"electron_frohlich_coupling": null, "electron_polaron_binding_meV": null, "electron_polaron_mass_m_e": null, "hole_frohlich_coupling": 2.29, "hole_polaron_binding_meV": 31, "hole_polaron_mass_m_e": 2.8, "mean_longitudinal_polar_phonon_meV": 13}, "structure": {"cell": {"a": 6.281, "b": 10.658, "c": 13.931}, "sites": [["Cs", "8i", 0, 0, 0.3388], ["Pd", "4a", 0, 0, 0], ["Pd", "8e", 0.25, 0.25, 0], ["S", "16m", 0, 0.1681, 0.1096]], "relaxed_in": "r²SCAN+rVV10", "starting_structure": "a measured one from the Crystallography Open Database"}, "ground_state": {"method": "r²SCAN+rVV10", "program": "dft", "energy_above_hull_meV_per_atom": 0, "magnetic_order": "none"}, "notes_on_the_results": {"notes": ["ε∞ is 6.04 and ε₀ is 8.64, and 1/ε∞ − 1/ε₀, as a mean over directions, is 0.0518. The longitudinal polar modes that screen most lie between 9 and 38 meV. One mean stands for them only roughly.", "Electrons, at a point near k = (0.39, 0.02, 1): the conductivity mass is 1.1, and α uses ⟨√m⟩² = 1.4. Summed over the polar modes, α is 2.09, and with a mean phonon of 13 meV the length √(ħ/2mω) is 14.4 Å. The polaron is bound by 28.4 meV, and its mass is 1.8. With the band's anisotropy, the coupling is taken to add to the polaron's mass as α = 2.63 would in a round band. By direction and band, the masses run from about 0.47 to 3.7 or more, so one mass stands for them only roughly. None of these numbers for the electrons counts as a value, since in r²SCAN+rVV10 another valley at a point near k = (0, 0.69, 1), or a flat stretch of the band, lies within 0.05 eV of their edge, and the model leaves that out.", "Holes, at the zone-boundary point k = (0, 1, 1): the conductivity mass is 1.8, and α uses ⟨√m⟩² = 1.8. Summed over the polar modes, α is 2.29, and with a mean phonon of 13 meV the length √(ħ/2mω) is 12.7 Å. The polaron is bound by 31.0 meV, and its mass is 2.8. Another valley at the zone-boundary point k = (0, 0, 1), 0.07 eV further from the gap, is left out.", "With so narrow a calculated gap, ε∞ and a light band's mass can be far off, and the polarons' values with them.", "The remaining notes are on the crystal's structure and ground state.", "The crystal's relaxation began in space group C2/m with 9 atoms in the primitive cell, and ended within 0.03 Å of the higher symmetry of space group Fmmm."]}, "run_times": {"this_property": ["r²SCAN+rVV10 finite-difference Γ-point phonons with their ground state (9 atoms, 63 k-points): 10 min on 16 vCPUs (AMD EPYC).", "r²SCAN DFPT permittivity and Born charges with their ground state (9 atoms, 63 k-points, 192-point k-mesh for the field's response in a reduced basis, 1,296-point k-mesh for the sum of the electric susceptibility): 3.2 min on 16 vCPUs (AMD EPYC).", "r²SCAN+rVV10 single point with band energies, 2 runs (9 atoms, 45 k-points): 7 s (bands at 105 k-points) and 13 s (bands at 197 k-points) on 16 vCPUs (AMD EPYC).", "r²SCAN+rVV10 single point with band energies, 7 runs (9 atoms, 45 k-points): from 8 s (bands at 15 k-points) to 12 s (bands at 34 k-points) on 4 vCPUs (AMD EPYC), summing to 68 s.", "Together these used 3.8 vCPU-hours."]}}